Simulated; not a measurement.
{"formula": "La2Co2Zn", "space_group": "C2/c", "property": "Bader charges", "method": {"name": "r²SCAN, with Bader's analysis of the density", "program": "our DFT code", "known_error": "In our tests on over 100 crystals, our DFT code's and VASP's mean charges of an element differed by 0.01 e in the median, and by about 0.3 e at most, in perchlorates, where our DFT code's match a calculation with all the electrons."}, "notes": ["A Bader charge is not an oxidation state: in a salt it's usually smaller, and in an alloy it also counts how the atoms share the space.", "Our own script averages the atoms' charges, and gives any maximum of the density on a bond between two like atoms of a non-metal or metalloid to those atoms.", "Electrons between the atoms, as in an electride, count as an atom's unless the density has a maximum there.", "The remaining notes are on the crystal's structure and ground state.", "r²SCAN puts the magnetic metals Cr, Fe and Co too low in energy beside many of their compounds, so one that has been made can seem unstable, most of all where that element is among its competing phases.", "r²SCAN can give a metal moments that are too large, or that the real one lacks, and can choose the wrong order."], "caution": "The crystal's structure or ground state is in some doubt; see the notes after the results.", "values": {"mean_charges_e": {"La": 1.1, "Co": -0.83, "Zn": -0.53}, "mean_basin_volumes_Å3": {"La": 22.8, "Co": 18.3, "Zn": 19.4}}, "structure": {"cell": {"a": 9.434, "b": 5.729, "c": 7.924, "beta": 108.52}, "sites": [["La", "8f", 0.1445, 0.1539, 0.1523], ["Co", "8f", 0.1428, 0.3467, 0.5204], ["Zn", "4e", 0, 0.6261, 0.25]], "relaxed_in": "r²SCAN", "starting_structure": "a calculated one from the Alexandria database"}, "ground_state": {"method": "r²SCAN", "program": "our DFT code", "energy_above_hull_meV_per_atom": 120, "magnetic_order": "antiferromagnetic"}, "notes_on_the_results": {"notes": ["The remaining notes are on the crystal's structure and ground state.", "Learned potentials relaxed some other structures of this formula and put them higher, and DFT didn't calculate them, so one may still be lower."]}, "run_times": {"this_property": ["Our DFT code, r²SCAN single point with Bader charges (20 atoms, 250 k-points, spin-polarised): 3.6 min on 16 vCPUs (AMD EPYC)."]}}